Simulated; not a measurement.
{"formula": "K2AsH", "space_group": "Cmcm", "property": "refractive index and optical absorption", "method": {"name": "r²SCAN+rVV10 by independent particles, moved to HSE06's gap, without excitons, local fields, phonons or spin–orbit coupling", "program": "dft", "known_error": "In our tests on 54 crystals with direct gaps over 1.2 eV, it missed the refractive index measured below the gap by 3% on average, while Abbe numbers were about a quarter too high, and absorption near the edge was often only half the measured."}, "notes": ["The onsets share the error of HSE06's gap. In our tests on 150 semiconductors to which it gave 1 to 4 eV, HSE06 missed the measured gap by 0.3 eV on average, and was up to about 1 eV too narrow in ionic ones.", "The remaining notes are on the crystal's structure and ground state.", "The gap in r²SCAN+rVV10 is typically 20 to 30% too narrow, by our tests."], "caution": "Some of these results are doubtful; see the notes after them.", "structure": {"cell": {"a": 8.081, "b": 7.527, "c": 8.075}, "sites": [["K", "8e", 0.2485, 0, 0], ["As", "4c", 0, 0.255, 0.25], ["H", "4c", 0, 0.0501, 0.25]], "relaxed_in": "r²SCAN+rVV10", "starting_structure": "a calculated one from the Alexandria database"}, "values": {"refractive_index_at_long_wavelengths": 1.97, "electronic_permittivity": 3.88, "refractive_index_at_589_nm": 2.33, "refractive_index_at_589_nm_by_polarisation": {"along a": 2.51, "along b": 1.94, "along c": 2.51}, "birefringence_at_long_wavelengths": 0.188, "birefringence_at_589_nm": 0.577, "abbe_number": null, "onset_of_direct_absorption_at_1_per_μm_eV": 2.04, "onset_above_band_gap_eV": 0.15, "onset_of_direct_absorption_at_10_per_μm_eV": 2.63, "direct_absorption_at_589_nm_per_μm": 2.9, "efficiency_of_an_ideal_solar_cell_0.5_μm_thick_by_direct_absorption_percent": 20.1}, "ground_state": {"method": "r²SCAN+rVV10", "program": "dft", "energy_above_hull_meV_per_atom": 0, "magnetic_order": "none"}, "notes_on_the_results": {"notes": ["Every transition is moved up by 0.46 eV, which makes the least direct gap 1.90 eV, as in HSE06. That is also its band gap.", "The transition across r²SCAN+rVV10's least direct gap, at Γ, is forbidden or nearly so: its Kane energy 2|p|²/m is under 0.01 eV. The first transition at that point whose mean Kane energy is 1 eV or more lies 0.13 eV higher.", "Some polarisation reaches 1 per μm at 2.03 eV, and at 2.78 eV all of them do, a spread of 0.75 eV. By axis, it is first reached at 2.03 eV along a, 2.78 eV along b and 2.03 eV along c.", "Up to 9 eV, the mean ε₂, smoothed by 0.1 eV, has peaks of 3.3 at 3.6 eV, 6.0 at 5.2 eV, 3.1 at 6.6 eV and 3.1 at 7.8 eV.", "Light of 589 nm lies above the direct gap, so the index there is the real part of a complex one, which we haven't tested and which can change fast with the wavelength. The mean index rises by 0.1671 from 656 to 486 nm, for an Abbe number of 8.0, which doesn't count, since the crystal absorbs at or near those wavelengths.", "Sunlight (AM1.5G) offers 17.1 mA/cm² above the band gap of 1.90 eV, of which a film 500 nm thick on a mirror, with no reflection at its front, absorbs 13.7. With only the radiative loss of a perfect absorber with that gap, a film's efficiency would be 20.1%."]}, "run_times": {"this_property": ["HSE06 single point with band energies (8 atoms, 64 k-points, bands at 1 k-point): 10 s on 16 vCPUs (Intel Xeon).", "r²SCAN+rVV10 single point with independent-particle optics (8 atoms, 72 k-points, 36-point k-mesh for the optics, 78 bands, k·p interpolation between the k-points): 36 s on 4 vCPUs (AMD EPYC).", "r²SCAN+rVV10 single point with independent-particle optics (8 atoms, 72 k-points, 1 k-point for the optics, 14 empty bands): 16 s on 4 vCPUs (AMD EPYC).", "Together these used 6.1 vCPU-minutes."]}}